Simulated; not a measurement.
{"formula": "Na2Se", "space_group": "Fm-3m", "property": "point defect", "of": {"defect": "As on Se's site"}, "method": {"name": "r²SCAN+rVV10 supercell at one k-point, searched from several starting structures in PBEsol, corrected for its size, and set against HSE06's band edges", "program": "VASP 6.6.1, with our DFT code for the band edges and the permittivity, our DFT code for the search for higher spins, and pydefect 0.10.1 for the correction", "known_error": "Twenty-four acceptors' levels were 0.26 eV from measured ones on average, and mostly too deep; formation energies were 0.5 eV off for Schottky and Frenkel pairs, nearly all in halides, and a like calculation of neutral oxygen vacancies was 0.8 eV off."}, "notes": ["Charges from +3 to −1 were calculated, in a supercell of 48 atoms whose images lie 11.7 Å apart. There, at one mean-value k-point, away from Γ, VASP relaxed 17 defect structures with PBEsol, and then, with r²SCAN+rVV10, the best at each charge that the defect held. A relaxation stops, often at its first step in the second functional, once it is predicted to gain under 4 meV more in the first or 8 meV in the second, and that gain is counted. One that runs out of steps may have up to 50 meV left. The size correction (after Kumagai and Oba) uses a static permittivity of 6.3.", "The remaining notes are on the crystal's structure and ground state.", "The gap in r²SCAN+rVV10 is typically 20 to 30% too narrow, by our tests."], "caution": "The crystal's structure or ground state is in some doubt; see the notes after the results.", "structure": {"cell": {"a": 6.751}, "sites": [["Na", "8c", 0.25, 0.25, 0.25], ["Se", "4a", 0, 0, 0]], "relaxed_in": "r²SCAN+rVV10", "starting_structure": "a measured one from the Crystallography Open Database"}, "values": {"host_band_gap_eV": 3.04, "stable_charges": [1, 0, -1], "transition_levels": [{"charges": "+1/0", "above_valence_band_eV": 0.66, "below_conduction_band_eV": 2.39}, {"charges": "0/-1", "above_valence_band_eV": 1.88, "below_conduction_band_eV": 1.17}], "formation_energy_with_fermi_level_at_valence_band_top_eV": {"+3": 0.87, "+2": 0.46, "+1": 0.21, "0": 0.87, "-1": 2.75}, "formation_energy_with_fermi_level_in_mid_gap_eV": 0.87, "growth_for_these_energies": {"favours_the_defect": "most", "chemical_potentials_from_elements_at_0_K_eV": {"As": -0.44, "Se": -2.6}, "in_equilibrium_with": ["solid Na₅As₄ from the Materials Project", "solid Na₃As from the Materials Project"]}, "unpaired_electrons": {"+1": 2, "0": 1, "-1": 0}, "capture_of_a_carrier": {"charge_before": -1, "captures": "hole", "zero_phonon_line_eV": 1.88, "relaxation_energy_eV": 0.49, "mean_phonon_energy_meV": 25, "huang_rhys_factor": null, "classical_barrier_to_nonradiative_capture_eV": null, "emission_peak_if_radiative_eV": 1.39, "emission_width_at_300_K_eV": 0.39}}, "ground_state": {"method": "r²SCAN+rVV10", "program": "our DFT code", "energy_above_hull_meV_per_atom": 0, "magnetic_order": "none"}, "notes_on_the_results": {"notes": ["Aligned by the mean electrostatic potential, HSE06's valence-band top lies 0.33 eV below r²SCAN+rVV10's, and its conduction-band bottom 0.06 eV above r²SCAN+rVV10's, whose gap is 2.65 eV with the supercell's settings. Unless it is said below, a deep level stays put while those edges move, so its depth changes by that edge's shift.", "At a charge of −1, it has 8 Na at 2.86 Å, where Se had 8 Na at 2.92 Å. At a charge of 0, with one unpaired electron and 79% of the atoms' spin on one As, it has 8 Na at 2.96 Å, where Se had 8 Na at 2.92 Å. At a charge of +1, with two unpaired electrons and 75% of the atoms' spin on one As, it has 8 Na at 3.10 Å, where Se had 8 Na at 2.92 Å.", "Where a closed shell's last filled and first empty orbitals lay close in energy and were at least partly localised, our DFT code relaxed it in r²SCAN+rVV10 both without spin and as a triplet. For the charge of +3, where they lay 0.04 eV apart, the triplet was then relaxed in VASP too, and there it lies 0.57 eV lower than the closed shell, and so takes its place. No state with opposed spins and no net moment was sought.", "At a charge of −1 the defect can capture a hole from the valence-band top, which frees 1.88 eV. The atoms then move, by 2.1 amu^½ Å in mass-weighted distance, and give 0.49 eV to phonons, so the emission peaks at 1.39 eV. Of that relaxation, 0.24 eV is the correction for the cell's size, mostly for the ions' polarisation beyond it. The motion and its forces are only those within the cell. By the forces that set off that motion, the phonons' mean energy is 25 meV. That makes the band 0.26 eV wide at half its height in the cold, and 0.39 eV at 300 K. The classical barrier to capture and the Huang–Rhys factor are too sensitive to the small forces that were left on the initial structure to be given. Any error in HSE06's gap passes into these energies. Stiff modes rule the phonons' mean energy, so a Huang–Rhys factor made from it would be a lower bound. The hole is taken from its band's edge, though by this method it first traps itself in this crystal, by 0.22 eV, which would lower the zero-phonon line by as much. In our tests in GaN, this method's emission peaks were 0.15 to 0.9 eV too low.", "Where this defect's charge is +3 or +2, an atom has left its site, or a carrier lies some way off, so the defect has no clear centre. The size correction's point charge is then put at whichever of several places, among the defect's parts, makes the correction largest. One point charge describes so extended a defect only roughly, so those energies and their levels are less sure.", "With the Fermi level less than 0.29 eV below the conduction-band bottom its energy is below zero, so it would form until it had pushed the Fermi level back.", "The size correction reaches 2.6 eV, so the energy at a charge of +3 is less sure. Each charge's spin was chosen at a k-point that splits degenerate levels, and in PBEsol unless another came close there or a triplet was run as above, so a higher one may be the true one. Only the nearest neighbours are listed, so longer bonds may be left out. HSE06 often makes so wide a gap too narrow, by a few tenths of an eV or, in the widest, by over 2 eV, so levels may lie further from one edge or both than is given, and one just inside the true gap may be missed. The edges' error also passes into the formation energies of charged states, and of those with a shallow or localised carrier.", "The remaining notes are on the crystal's structure and ground state.", "Learned potentials relaxed some other structures of this formula and put them higher, and DFT didn't calculate them, so one may still be lower."]}, "run_times": {"this_property": ["Our DFT code, r²SCAN single point, 2 runs (3 atoms): 4 s (5×5×5 k-mesh) and 5 s (8×8×8 k-mesh) on 4 vCPUs (AMD EPYC).", "Our DFT code, r²SCAN single point with band energies, 2 runs (3 atoms, 5×5×5 k-mesh): 5 s (bands at 9 k-points) and 6 s (bands at 47 k-points) on 4 vCPUs (AMD EPYC).", "Our DFT code, HSE06 single point with band energies (3 atoms, 5×5×5 k-mesh, bands at 1 k-point): 8 s on 16 vCPUs (AMD EPYC).", "Our DFT code, r²SCAN single point with band energies (3 atoms, 6×6×6 k-mesh, bands at 4 k-points): 6 s on 4 vCPUs (AMD EPYC).", "Our DFT code, r²SCAN DFPT Γ-point phonons, permittivity and Born charges with their ground state (3 atoms, 6×6×6 k-mesh, further k-points of its own for the field's response): 21 s on 4 vCPUs (AMD EPYC).", "pydefect, finite-size charge corrections, 21 runs: 1 to 5 s each on 4 vCPUs (AMD EPYC), summing to 44 s.", "Our DFT code, r²SCAN+rVV10 relaxation of a supercell's atoms, to compare its spins, 2 runs (48 atoms, 1 k-point): 67 s (1 step) and 6.7 min (spin-polarised, 7 steps) on 4 vCPUs (Intel Xeon).", "Its runs, timed or not, include those on the perfect crystal, and any on an element, but not those behind its hull of competing phases."]}}